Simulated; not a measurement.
{"formula": "PbPuBr6", "space_group": "C2/m", "property": "refractive index and optical absorption", "method": {"name": "r²SCAN+rVV10 by independent particles, moved to HSE06's gap, without excitons, local fields, phonons or spin–orbit coupling", "program": "dft", "known_error": "We have no test on magnets, and in our tests on 54 other crystals with direct gaps over 1.2 eV, it missed the refractive index measured below the gap by 3% on average."}, "notes": ["Spin–orbit coupling, which is left out, splits a partly filled f shell, and may change the gap and this spectrum markedly.", "The onsets share the error of HSE06's gap. We have no test on such magnets, and in our tests on four magnetic dioxides of actinides HSE06 missed the measured gap by 0.3 eV on average.", "Coordinates of k are in the reciprocal axes of the conventional cell.", "The remaining notes are on the crystal's structure and ground state.", "A partly filled 5f shell has several states in r²SCAN, and a calculation can end in one that is up to 0.1 eV per atom above the lowest, with another gap and another ranking of the magnetic orders.", "r²SCAN puts the filled 5f levels of plutonium too high and the empty ones too low, so the real gap may be much wider than r²SCAN's, as it was by 1.5 to 2 eV in our tests of three dioxides.", "r²SCAN+rVV10 can choose the wrong magnetic order, or give one to a crystal that really has none."], "caution": "The crystal's structure or ground state is in some doubt; see the notes after the results.", "values": {"refractive_index_at_long_wavelengths": 2.15, "electronic_permittivity": 4.62, "refractive_index_at_589_nm": 2.17, "refractive_index_at_589_nm_by_polarisation": {"at 25° from c": 2.05, "along b": 2.2, "at 41° from a": 2.28}, "birefringence_at_long_wavelengths": 0.238, "birefringence_at_589_nm": 0.23, "abbe_number": null, "onset_of_direct_absorption_at_1_per_μm_eV": 1.56, "onset_above_band_gap_eV": 0.19, "onset_of_direct_absorption_at_10_per_μm_eV": 2.56, "direct_absorption_at_589_nm_per_μm": 5.2, "efficiency_of_an_ideal_solar_cell_0.5_μm_thick_by_direct_absorption_percent": 25.9}, "structure": {"cell": {"a": 7.166, "b": 11.463, "c": 7.162, "beta": 106.1}, "sites": [["Pb", "2a", 0, 0, 0], ["Pu", "2d", 0, 0.5, 0.5], ["Br", "4i", 0.2391, 0, 0.7167], ["Br", "8j", 0.2157, 0.3329, 0.7464]], "relaxed_in": "r²SCAN+rVV10", "starting_structure": "a calculated one from the Alexandria database"}, "ground_state": {"method": "r²SCAN+rVV10", "program": "dft", "energy_above_hull_meV_per_atom": 33, "magnetic_order": "ferromagnetic", "kind_of_order_is_decided_in_this_method": false}, "notes_on_the_results": {"notes": ["Every transition is moved up by 0.90 eV, which makes the least direct gap 1.56 eV, as in HSE06. The band gap in HSE06 is 1.37 eV, and without phonons nothing is absorbed between the two.", "The transition across r²SCAN+rVV10's least direct gap, at a point near k = (0.25, 0.25, 0.27), is weak: its Kane energy 2|p|²/m is 0.03 eV, as a mean over polarisations. No transition at that point up to 3.0 eV higher has a mean Kane energy of 1 eV.", "Some polarisation reaches 1 per μm at 1.56 eV, and at 2.03 eV all of them do, a spread of 0.48 eV. The first polarisation lies at 34° from a and the last along b, 90° apart.", "Up to 9 eV, the mean ε₂, smoothed by 0.1 eV, has peaks of 1.2 at 2.0 eV, 1.7 at 2.6 eV, 1.5 at 3.9 eV and 5.9 at 5.9 eV.", "Light of 589 nm lies above the direct gap, so the index there is the real part of a complex one, which we haven't tested and which can change fast with the wavelength. The mean index doesn't rise from 656 nm to 486, where it is 2.32 and 2.32, so it has no Abbe number.", "Sunlight (AM1.5G) offers 34.0 mA/cm² above the band gap of 1.37 eV, of which a film 500 nm thick on a mirror, with no reflection at its front, absorbs 26.4 by direct transitions. With only the radiative loss of a perfect absorber with that gap, a film's efficiency would be 25.9%. That is as uncertain as the absorption near the edge.", "The shift exceeds the gap that it corrects, so the strength of the absorption near the edge is uncertain. Where that absorption is strong, the index is uncertain too, even at long wavelengths. In a magnet one shift for all transitions is crude, and those within an ion's own shell, which colour many such crystals, are missing. Local fields would lower the index and the absorption most for light polarised perpendicular to its layers. In our tests on four layered semiconductors, that index less the one within the layers was 0.2 to 0.6 too high, so a large birefringence may be half the real one, and a small one many times too small or of the wrong sign. With Pb and Pu, spin–orbit coupling could lower the edge by anything from almost nothing to about 1.2 eV, and no value from this spectrum is corrected for that. If p, d or f levels of Pb and Pu form a band edge, spin–orbit coupling mixes them, which can brighten a weak or forbidden transition, though not one that parity forbids, and can shrink the spread between polarisations. r²SCAN+rVV10 misplaces the f levels of Pu, so the transitions from or to them are unreliable.", "The remaining notes are on the crystal's structure and ground state.", "The ground state's moments on plutonium are the spins alone, without the orbital moments that spin–orbit coupling brings. The real moments on plutonium, and their order, may be quite different, or they may vanish.", "The magnetic order is undecided, since the lowest states are too close to rank with confidence."]}, "run_times": {"this_property": ["HSE06 single point with band energies, 2 runs (8 atoms, 3×3×3 k-mesh, bands at 8 k-points, spin-polarised): 3.0 to 8.8 min each on 16 vCPUs.", "PBEsol+U single point, 3 runs (8 atoms, 8 k-points, spin-polarised): 10 to 57 s each on 4 vCPUs (Intel Xeon), summing to 95 s.", "PBEsol+U search for the lowest filling of the orbitals (8 atoms, 8 k-points, spin-polarised, light settings): 2.2 min on 4 vCPUs (Intel Xeon).", "r²SCAN+rVV10 single point with independent-particle optics, 2 runs (8 atoms, 192 k-points, spin-polarised): 95 s (1 k-point for the optics, 26 empty bands) and 2.4 min (61 empty bands, k·p interpolation between the k-points) on 16 vCPUs.", "Together these used 4.5 vCPU-hours."]}}